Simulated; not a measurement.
{"formula": "Mg2Ag", "space_group": "P-62m", "property": "orbital make-up of the electronic states", "method": {"name": "r²SCAN, with Löwdin's projections of the states", "program": "our DFT code", "known_error": "In our tests on 61 crystals, our DFT code and VASP agreed within 0.05 eV on a centre and 1 point on a share nine times in ten, but another choice of orbitals often changes a share by 10 to 60% of itself, and typically moves a centre by 0.1 eV, or by 0.3 for an early metal's d and 0.7 for a metal's p."}, "notes": ["Our DFT code projects the states on free atoms' orbitals, made orthogonal by Löwdin's method, and our own script averages over energy, so counts and shares are approximate.", "A shell's centre is the mean energy of the middle 80% of its filled states, over all its element's atoms, and its marks are the means around their 10% and 90% points. Its count includes its share of the bonds, so a formally empty shell has one too.", "Energies are from the Fermi level, and states are counted down to −12 eV. A shell may have gaps between its marks, so its centre is a mean and needn't be a level. Weight in a distant band can pull a mark far out, and the centre too.", "Densities of states are of both spins, and are converged to about 5%, except beside narrow peaks and in dips. Those at the Fermi level are averaged over about 0.1 eV, so beside a steep edge they take in its tail."], "caution": "Some of these results are doubtful; see the notes after them.", "values": {"filled_shells": {"Ag 4d": {"electrons_per_atom": 9.9, "centre_eV": -5.31, "lower_mark_eV": -5.8, "upper_mark_eV": -4.7}}, "states_at_the_fermi_level_per_eV_per_atom": 0.32, "mean_states_per_eV_per_atom_in_ranges_from_the_fermi_level": {"−1.5 to 0 eV": 0.35, "−0.3 to 0 eV": 0.35, "0 to 0.3 eV": 0.31, "0 to 1.5 eV": 0.27}, "shares_at_the_fermi_level_percent": {"Ag 4d": 2, "the rest": 98}, "states_at_the_fermi_level_per_eV_per_atom_of_its_element": {"Ag 4d": 0.023}}, "structure": {"cell": {"a": 8.029, "c": 3.148}, "sites": [["Mg", "3f", 0.3772, 0, 0], ["Mg", "3g", 0.7125, 0, 0.5], ["Ag", "1a", 0, 0, 0], ["Ag", "2d", "1/3", "2/3", 0.5]], "relaxed_in": "r²SCAN", "starting_structure": "a calculated one from the Alexandria database"}, "ground_state": {"method": "r²SCAN", "program": "our DFT code", "energy_above_hull_meV_per_atom": 19, "magnetic_order": "none"}, "notes_on_the_results": {"notes": ["Within 1.5 eV of the Fermi level the density of states, per eV and atom and averaged over about 0.1 eV, is highest (0.37) at −0.25 eV. Within 1.5 eV of the Fermi level it is lowest (0.20) at +0.60 eV.", "The rest of the states lies in shells that aren't named, such as most elements' outer s, or in no orbital, as between the atoms. At the Fermi level it is so large that the named shells are a poor description. Most metals' empty p shells aren't projected on, so their neighbours' counts and shares take in part of that weight.", "The remaining notes are on the crystal's structure and ground state.", "The crystal lies 19 meV per atom above another structure of this formula, one from Alexandria in space group Fd-3m."]}, "run_times": {"this_property": ["Our DFT code, r²SCAN single point with density of states (9 atoms, 275 k-points, 2,100-point k-mesh for the density of states): 20 s on 16 vCPUs (Intel Xeon)."]}}